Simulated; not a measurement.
{"fragment": "CH3CH2OH", "formula": "C2H6O", "covered_by": "(MeCp)*, 3 in the cell, or 1.9 a nm²", "abbreviations": {"MeCp": "methylcyclopentadienyl, C6H7"}, "face": "Rh(111)", "about": "Part of a network of reactions for the thermal atomic layer deposition of Rh on itself. The slab was cut from the crystal at rev-vdW-DF2's lattice (a = 3.811 Å), and is 6.6 Å thick, with its lowest 50% of atoms held. In rev-vdW-DF2's tests of this slab with Cl, CO and an adatom, a finer k-mesh than the energies' moved an energy of adsorption by up to 0.01 eV (0.6%), a wider cell (where the site was the same) by 0.04 eV (2.1%), and more held layers by 0.06 eV (3.0%), where the percentages are of those energies' mean size. The clean slab has no moment in rev-vdW-DF2, but r²SCAN+rVV10 has a magnetic state that is 3 meV an atom lower, which isn't used.", "method": "Plane-wave PAW DFT in our DFT code. rev-vdW-DF2 made the structures and vibrations, from starts that learned potentials proposed, and r²SCAN+rVV10, optB88-vdW and RPBE are single points on those structures. optB88-vdW is close kin to rev-vdW-DF2, so their agreement shows little. RPBE has no dispersion, so it binds large fragments too weakly, to the slab and to each other. A star marks what is adsorbed. Energies are electronic, with no zero-point energy unless they say so. PET-MAD ran with D3 dispersion. The slab is Rh100, with its lowest 50 atoms held, in a cell of 1.57 nm² by 25 Å, with a dipole correction. Its k-mesh is 2×2 shifted for structures and 3×3 for energies, which are extrapolated from a Gaussian smearing of 0.2 eV. Each energy had a search for lower electronic states. rev-vdW-DF2's also tested for a magnet, and the other methods have spin only where it found one. In a bond or a structure the slab's atoms are marked (s) and the layer's (l), and z is from the slab's highest atom under the layer alone. Atoms count as bonded within 1.22 times the sum of their covalent radii plus 0.1 Å, and hollows of different stacking aren't told apart. Wavenumbers are with the slab held still, so by the reduced mass the stretch of a bond to one of its atoms is too low, by up to about half where that atom is much the lighter. The layer is held still too, so the stretch of a heavy atom's bond to one of its light atoms can be several times too low. The layer's copies are spectators, and whatever the equation names is added to them. Every structure has that same count, which stay whole on the slab but are arranged anew, and its energy is taken against the layer alone, as its own search arranged it, which needn't be the lowest way. What is added can squeeze the spectators into the rest of a small cell, which can cost more than on a wide face at this coverage. Only a metal atom that is added, bare or in a complex, may bond to spectators, and not if one of its ligands is their like. Any other bond to one counts as another species, and so as another step. Whether such a layer would form, or last at a process's temperature, isn't tested here.", "the_layer_alone_in_rev-vdW-DF2": {"copies_by_their_bonds": {"C to 1 Rh (×5)": 3}}, "known_errors": ["Against 9 binding energies of H, O and small molecules on Ru, Rh and Ir, derived from measurements, the mean absolute error was 0.33 eV (29% of the mean size) in rev-vdW-DF2, 0.49 (43%) in r²SCAN+rVV10, 0.33 (29%) in optB88-vdW and 0.29 (25%) in RPBE. In rev-vdW-DF2, all of them were too strong. RPBE's error is mostly that of NH₃ and two alkanes, which it binds too weakly or not at all. In rev-vdW-DF2, 7 differences between them of over 0.2 eV (0.61 on average) were 25% off, and 100% had the right sign. So rev-vdW-DF2 missed our pass mark (0.2 eV and 25%, with differences under 50% off and 85% right in sign). Trends between faces are barely tested. No measured case had a halogen, a precursor or a large ligand, or was on Mo or a compound.", "That check is of clean faces. Among spectators only two values were checked, water's binding among O on Ru and CO's barrier to burning among O on Rh (with 0.44 of a layer, against the measured 0.5), and the mean absolute error was 0.18 eV (20% of the mean size) in rev-vdW-DF2, 0.33 (37%) in r²SCAN+rVV10, 0.18 (21%) in optB88-vdW and 0.27 (30%) in RPBE. These are too few for a pass.", "A lower arrangement may exist. A fragment that is no step's reactant has seldom had such a start.", "Of 161 random states and tops on covered faces, a search twice as long from another seed found one lower by over 0.1 eV for 29 (18%), by 1.12 eV at most, and only a higher one for 25. It found one for 1 of the 2 that had none.", "In 14 random cases with no spin in the narrower cells, VASP's r²SCAN+rVV10 gave the saddles' heights over their two ends within 0.008 eV of this program's on average (1.0% of their mean size), and 0.04 eV at worst."], "search": "The learned potential PET-MAD relaxed 73 starts, and then 48 changes to the lowest. Another learned potential relaxed the lowest again. DFT relaxed 4 of the proposed structures.", "reaction": "CH3CH2OH(g) → CH3CH2OH*", "its_energy_eV": {"covered": {"rev-vdW-DF2": -0.63, "r²SCAN+rVV10": -0.79, "optB88-vdW": -0.73, "RPBE": 0.3, "range": "1.09 eV, 178% of their mean size (0.16 eV without RPBE)", "signs": "differ, but only by RPBE's"}, "clean": {"rev-vdW-DF2": -0.75, "r²SCAN+rVV10": -0.95, "optB88-vdW": -0.81, "RPBE": 0.05}}, "rise_from_the_clean_face_eV": {"rev-vdW-DF2": 0.12, "r²SCAN+rVV10": 0.16, "optB88-vdW": 0.08, "RPBE": 0.25, "range": "0.17 eV, 111% of their mean size (0.08 eV without RPBE)", "signs": "agree"}, "in_rev-vdW-DF2": {"bonded": "no bond to the slab", "bonded_on_the_clean_face": "O to 1 Rh", "bonds_to_the_slab_Å": "none, and the nearest contact is 2.48 Å", "own_bonds_Å": {"C1–H2": 1.11, "C1–H3": 1.1, "C1–H4": 1.1, "C1–C5": 1.51, "C5–H6": 1.1, "C5–H7": 1.11, "C5–O8": 1.45, "O8–H9": 0.99}, "bader_charge_e": -0.03, "bader_charges_e": {"C1": 0.02, "H2": 0.01, "H3": -0.0, "H4": -0.0, "C5": 0.46, "H6": -0.01, "H7": 0.01, "O8": -1.05, "H9": 0.53}, "work_function_eV": {"the_layer_alone": 3.85, "with_it": 3.71}, "wavenumbers_cm-1": "53 66 85 108 121 170 273 402 489 789 855 1001 1039 1124 1207 1248 1344 1378 1421 1428 1442 2814 2886 2915 2977 3007 3331", "to_the_nearest_spectators_Å": ["H7–H(l) 2.50", "O8–H(l) 2.57", "H3–H(l) 2.61"], "structure_Å": "C1 0.00 0.00 3.35; H2 0.17 0.59 2.43; H3 -0.83 0.45 3.91; H4 0.91 0.06 3.97; C5 -0.33 -1.43 2.99; H6 -0.52 -2.04 3.90; H7 -1.22 -1.47 2.34; O8 0.80 -1.99 2.29; H9 0.56 -2.89 1.94; H(l) -1.68 -3.92 2.34; H(l) 2.80 -0.37 2.28; H(l) -2.49 1.67 2.30"}, "notes": ["Some of the clean face's values are from a cell of another width.", "CH3CH2OH* is bound differently on the clean face (O to 1 Rh), so the two faces' values are of unlike states."], "run_times": ["a search for a fragment's layers with the learned potential PET-MAD (191 atoms): 3,828 s on 16 vCPUs (AMD EPYC).", "anneals by molecular dynamics, and relaxations with a learned potential, and not DFT (139 atoms): 109 s on one shared H100.", "relaxations with a learned potential, and not DFT, 2 runs (139 to 148 atoms): 2 s each on one shared H100.", "rev-vdW-DF2 relaxation of a slab in our DFT code, 8 runs (139 to 148 atoms): 218 to 533 s each on 16 vCPUs (AMD EPYC, Intel Xeon).", "a run of our DFT code that needed more memory (139 atoms): 1,418 s on 16 vCPUs (AMD EPYC).", "rev-vdW-DF2 single point on a slab in our DFT code, with a search for lower electronic states (139 atoms): 635 s on 32 vCPUs (AMD EPYC).", "a search for a fragment's poses with the learned potential PET-MAD (109 atoms): 846 s on 16 vCPUs (AMD EPYC).", "a search for a fragment's poses among spectators with the learned potential PET-MAD (148 atoms): 572 s on 16 vCPUs (AMD EPYC).", "rev-vdW-DF2 single point on a slab in our DFT code, with a search for lower electronic states, 3 runs (139 to 148 atoms): 92 to 1,276 s each on 16 vCPUs (AMD EPYC, Intel Xeon).", "r²SCAN+rVV10 single point on a slab in our DFT code, with a search for lower electronic states, 2 runs (139 to 148 atoms): 417 to 1,041 s each on 16 vCPUs (AMD EPYC, Intel Xeon).", "optB88-vdW single point on a slab in our DFT code, with a search for lower electronic states, 2 runs (139 to 148 atoms): 115 to 456 s each on 16 vCPUs (AMD EPYC, Intel Xeon).", "RPBE single point on a slab in our DFT code, with a search for lower electronic states, 2 runs (139 to 148 atoms): 117 to 273 s each on 16 vCPUs (AMD EPYC, Intel Xeon).", "rev-vdW-DF2 force constants of an adsorbate by finite differences in our DFT code, 2 runs (148 atoms): 1,111 to 2,989 s each on 16 vCPUs (AMD EPYC, Intel Xeon)."]}